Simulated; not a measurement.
{"fragment": "cyclo[CH2CH2CH2CH2CH2]", "formula": "C5H10", "face": "HfSi(210)", "about": "Part of a network of reactions for the thermal atomic layer deposition of HfSi on itself. The slab was cut from the crystal at rev-vdW-DF2's lattice (a = 6.878, b = 3.778, c = 5.234 Å), and is 6.0 Å thick, with its lowest 42% of atoms held and Si outermost. In rev-vdW-DF2 it had the lowest surface energy of 39 endings of 9 low-index faces that aren't polar, each in its smallest cell, at chemical potentials midway between those of the film's equilibria with its two neighbouring solids. In rev-vdW-DF2's tests of this slab with Cl, CO and an adatom, a finer k-mesh than the energies' moved an energy of adsorption by up to 0.004 eV (0.2%), a wider cell (where the site was the same) by 0.009 eV (0.5%), and more held layers by 0.07 eV (4.1%), where the percentages are of those energies' mean size.", "method": "Plane-wave PAW DFT. rev-vdW-DF2 made the structures and vibrations, from starts that learned potentials proposed, and r²SCAN+rVV10, optB88-vdW and RPBE are single points on those structures. optB88-vdW is close kin to rev-vdW-DF2, so their agreement shows little, and RPBE has no dispersion, so it binds large fragments too weakly. A star marks what is adsorbed. Each fragment is alone in its cell on a clean face, where a film that grows is crowded and rough. Energies are electronic, with no zero-point energy unless they say so. The slab is Hf24Si24, with its lowest 20 atoms held, in a cell of 1.07 nm² by 25 Å, with a dipole correction. Its k-mesh is 2×2 shifted for structures and 3×3 for energies, which are extrapolated from a Gaussian smearing of 0.2 eV. Each energy had a search for lower electronic states. rev-vdW-DF2's also tested for a magnet, and the other methods have spin only where it found one. Free molecules and solids were relaxed in rev-vdW-DF2 too, in cells and meshes of their own, and each method has one cutoff for them and the slab. Atoms count as bonded within 1.22 times the sum of their covalent radii plus 0.1 Å, and hollows of different stacking aren't told apart. Wavenumbers are with the slab held still, so by the reduced mass the stretch of a bond to one of its atoms is too low, by up to about half where that atom is much the lighter.", "search": "The learned potential PET-MAD relaxed 112 starts, which were made by docking it at random sites. It then tried 96 changes to the lowest. Another learned potential relaxed 144 more starts. DFT relaxed 5 of the proposed structures.", "known_errors": ["Against 9 binding energies of H, O and small molecules on Ru, Rh and Ir, derived from measurements, the mean absolute error was 0.33 eV (29% of the mean size) in rev-vdW-DF2, 0.49 (43%) in r²SCAN+rVV10, 0.33 (29%) in optB88-vdW and 0.29 (25%) in RPBE. In rev-vdW-DF2, all of them were too strong. RPBE's error is mostly that of NH₃ and two alkanes, which it binds too weakly or not at all. In rev-vdW-DF2, 7 differences between them of over 0.2 eV (0.61 on average) were 25% off, and 100% had the right sign. So rev-vdW-DF2 missed our pass mark (0.2 eV and 25%, with differences under 50% off and 85% right in sign). Trends between faces are barely tested. No measured case had a halogen, a precursor or a large ligand, or was on Mo or a compound.", "A random 75 early fragments were searched again, about three times as hard and from another seed. In rev-vdW-DF2 that found a state over 0.1 eV lower (3% of a mean formation energy) in 6 of them, by at most 0.8 eV. The larger ones among them had had about 50 to 65 starts on PET-MAD, where later ones have 112."], "adsorption_energy_eV": {"reaction": "cyclo[CH2CH2CH2CH2CH2](g) → cyclo[CH2CH2CH2CH2CH2]*", "rev-vdW-DF2": -0.59, "r²SCAN+rVV10": -0.67, "optB88-vdW": -0.64, "RPBE": 0.07, "range": "0.74 eV, 150% of their mean size (0.08 eV without RPBE)", "signs": "differ, but only by RPBE's"}, "formation_energy_eV": {"reaction": "5 CH4(g) → cyclo[CH2CH2CH2CH2CH2]* + 5 H2(g)", "rev-vdW-DF2": 2.86, "r²SCAN+rVV10": 3.26, "optB88-vdW": 2.83, "RPBE": 4.18, "range": "1.35 eV, 41% of their mean size (0.43 eV without RPBE)", "signs": "agree"}, "desorption": {"about": "Whole, by detailed balance with an ideal gas, assuming that every collision sticks with no barrier, on 15 sites a nm². It may react sooner. The adsorbate's atoms vibrate harmonically on a rigid slab, with imaginary modes and those under 50 cm⁻¹ raised to that, which understates the entropy of what is loosely bound.", "°C": [200, 300, 400], "rev-vdW-DF2_zero_point_change_on_adsorbing_eV": 0.01, "free_energy_of_adsorption_at_10_Pa_eV": {"rev-vdW-DF2": [0.63, 0.87, 1.11], "r²SCAN+rVV10": [0.55, 0.8, 1.04], "optB88-vdW": [0.58, 0.82, 1.06]}, "log10_rate_constant_per_s": {"rev-vdW-DF2": [10.7, 11.6, 12.2], "r²SCAN+rVV10": [9.9, 11.0, 11.7], "optB88-vdW": [10.1, 11.2, 11.9], "range": [0.8, 0.6, 0.5]}, "unbound_at_this_structure_or_too_weakly_bound_for_a_rate_in": ["RPBE"]}, "in_rev-vdW-DF2": {"bonded": "C to 1 Hf; H to 1 Hf (×2)", "bonds_to_the_slab_Å": {"C10–Hf(s)": [2.75], "H11–Hf(s)": [2.29], "H12–Hf(s)": [2.34]}, "own_bonds_Å": {"C1–C4": 1.53, "C4–C7": 1.53, "C7–C10": 1.55, "C1–C13": 1.54, "C10–C13": 1.55}, "bader_charge_e": -0.05, "bader_charges_e": {"C1": 0.04, "C4": 0.04, "C7": 0.04, "C10": -0.04, "C13": 0.03}, "work_function_eV": {"clean": 4.4, "with_it": 3.87}, "d_band_centre_of_the_bonded_atoms_when_clean_eV": 1.36, "largest_move_of_a_slab_atom_Å": 0.08, "wavenumbers_cm-1": "11 37 46 64 96 116 236 277 542 611 797 847 849 883 890 893 960 981 1016 1036 1112 1140 1155 1204 1220 1227 1271 1290 1294 1301 1432 1437 1440 1454 1500 2719 2772 2925 2935 2941 2942 2981 2996 2997 3001", "poses_and_their_eV_above_it_on_the_structures_mesh": [["C to 1 Hf; H to 1 Hf (×2)", 0.0], ["C to 1 Hf; H to 1 Hf", 0.01], ["H to 1 Hf", 0.02]], "structure_Å": "C1 0.00 0.00 4.62; H2 0.67 0.45 5.36; H3 -0.99 0.47 4.74; C4 -0.14 -1.52 4.75; H5 -0.73 -1.83 5.62; H6 0.87 -1.98 4.85; C7 -0.77 -1.93 3.42; H8 -1.85 -1.74 3.43; H9 -0.64 -3.00 3.17; C10 -0.09 -1.00 2.38; H11 -0.86 -0.65 1.65; H12 0.74 -1.56 1.87; C13 0.50 0.19 3.17; H14 1.60 0.15 3.13; H15 0.21 1.16 2.74; Hf(s) 0.11 -1.20 -0.35"}, "run_times": ["a search for a fragment's poses with the learned potential PET-MAD (63 atoms): 463 s on 16 vCPUs (Intel Xeon).", "relaxations with a learned potential, and not DFT (63 atoms): 25 s on one shared H100.", "rev-vdW-DF2 relaxation of a slab, 6 runs (48 to 63 atoms): 69 to 402 s each on 16 vCPUs (AMD EPYC, Intel Xeon).", "rev-vdW-DF2 single point on a slab, with a search for lower electronic states, 4 runs (48 to 63 atoms): 46 to 275 s each on 16 vCPUs (AMD EPYC).", "r²SCAN+rVV10 single point on a slab, with a search for lower electronic states, 2 runs (48 to 63 atoms): 94 to 759 s each on 16 vCPUs (AMD EPYC, Intel Xeon).", "optB88-vdW single point on a slab, with a search for lower electronic states, 2 runs (48 to 63 atoms): 53 to 55 s each on 16 vCPUs (Intel Xeon).", "RPBE single point on a slab, with a search for lower electronic states, 2 runs (48 to 63 atoms): 33 to 71 s each on 16 vCPUs (AMD EPYC).", "rev-vdW-DF2 force constants of an adsorbate by finite differences in the DFT code, 3 runs (63 atoms): 450 to 709 s each on 16 vCPUs (AMD EPYC, Intel Xeon)."]}